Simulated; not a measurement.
{"material": "amorphous Y₀.₆La₀.₄O₁.₅ on InAs", "family": "amorphous insulators on silicon, germanium and other cubic channels", "design": {"channel": "InAs", "host": "Y", "guest": "La", "share": 0.4, "nitrogen": 0}, "what": "one periodic stack of amorphous Y₀.₆La₀.₄O₁.₅ and InAs(001), with two interfaces", "formula": "In48La23Y35As40O99", "method": "A stack is periodic, with two abrupt interfaces on InAs(001), and has no native oxide, interlayer, hydrogen or fixed charge. Both of the channel's faces end in In. The insulator has just enough extra anions to take the electrons of the faces' cut bonds. The insulator was melted and quenched between the faces by the learned potential PET-MAD, with every mass set to 25 u, under restraints that keep the channel whole, its back bonds free of anions, the anions apart and the film unpolarised. Then r²SCAN relaxed it for up to about eight steps at one k-point, with the channel's inner planes held, and lined up the two sides by the potentials at their atoms. The insulator's edges are medians over 6 cells of the glass alone, which PET-MAD quenched and r²SCAN relaxed. They are from PBE0 with 1/ε∞ of exact exchange, in one snapshot of PET-MAD's zero-point and 300 K vibrations. The channel's edges are HSE06's at r²SCAN's lattice, with the valence edge raised as spin–orbit coupling raises r²SCAN's. The code is our DFT code, but for the channel's lattice and spin–orbit shift and the glass's ε∞, which are VASP's.", "check_against_measurements": {"summary": "This method failed its check, against internal photoemission from one group on 12 channels and photoemission from seven groups on silicon. Between channels, a change in the insulator's conduction edge over the channel's valence edge was 0.68 eV off (root mean square), where 0.5 was allowed and predicting no change gives 0.70. A change of insulator was 0.69 eV off for electrons, against 0.64, and 0.87 for holes, against 0.92. Without silica, both were about twice as far off as predicting no change. Against internal photoemission, the conduction edges of insulators other than silica lay 0.5 eV too low on silicon, on average, and 0.5 eV too high on germanium. Barriers for holes were 0.7 eV too high on average, and Al₂O₃'s and HfO₂'s on silicon 0.9 to 2.3 eV too high. Nine of the alloy channels weren't compared, SiGe among them. The channel's gap, which the barrier for electrons subtracts, is unchecked, as are the density, the permittivity and the bonds.", "properties": {}}, "caveats": ["The potential feels no long-range field, and it sets where the ions near the interface end up, and so the interface's dipole. Melting eight pairs again in r²SCAN moved their mean barriers by up to 0.7 eV, and the standard errors leave that out.", "A stack has a gap if r²SCAN gives it over 0.3 eV at its one k-point. The others are averaged in, and the mean is unsound if they are the majority.", "By our own rule, a cell is partly crystallised if its cations' strongest Bragg peak is over half a perfect crystal's. Glassy ones have 0.15 to 0.4 of it, and some lie between.", "The hybrid's gaps of these glasses can miss those of real films by about 2 eV either way. Silica's is 9.9 eV against a measured 8.9 (Afanas'ev and Stesmans, 2000)."], "this_stack": {"electron_barrier_ev": 3.021, "hole_barrier_ev": 2.077, "r2scan_gap_at_one_k_point_ev": 1.163}, "mean_of_all_stacks": {"electron_barrier_ev": 3.129, "hole_barrier_ev": 1.969, "percent_with_a_gap": 100.0}, "partly_crystallised": false, "strongest_bragg_peak_of_the_cations": 0.268, "mean_atom_of_the_channel_faces": {"bonds_to_insulator_anions": 2.25, "bonds_to_insulator_cations": 0.0, "bonds_along_the_face": 0.0, "share_with_under_four_bonds": 0.0}, "largest_force_left_ev_angstrom": 0.307, "quench_ps": 13.8, "structure_from_learned_potential": {"lattice_angstrom": [[12.219, 0.0, 0.0], [0.0, 12.219, 0.0], [0.0, 0.0, 34.695]], "sites_fractional": [["In", 0.0228, 0.0313, 0.4408], ["In", 0.2535, 0.2581, 0.4641], ["In", 0.9817, 0.4812, 0.4382], ["In", 0.186, 0.6996, 0.4483], ["In", 0.5462, 0.0481, 0.4441], ["In", 0.7972, 0.2316, 0.4319], ["In", 0.5593, 0.53, 0.4283], ["In", 0.7616, 0.7591, 0.4289], ["As", 0.1387, 0.3712, 0.4024], ["As", 0.3775, 0.1422, 0.4083], ["As", 0.1303, 0.8705, 0.4007], ["As", 0.3722, 0.6249, 0.4032], ["As", 0.6523, 0.367, 0.3936], ["As", 0.9025, 0.1147, 0.3837], ["As", 0.6227, 0.892, 0.3956], ["As", 0.8835, 0.623, 0.3922], ["In", 0.018, 0.2662, 0.3502], ["In", 0.2586, 0.0029, 0.356], ["In", 0.0091, 0.7577, 0.3511], ["In", 0.2529, 0.5009, 0.3545], ["In", 0.501, 0.2538, 0.3543], ["In", 0.7507, 0.0009, 0.3488], ["In", 0.495, 0.7525, 0.3543], ["In", 0.7545, 0.5034, 0.3487], ["As", 0.125, 0.125, 0.3082], ["As", 0.375, 0.375, 0.3082], ["As", 0.125, 0.625, 0.3082], ["As", 0.375, 0.875, 0.3082], ["As", 0.625, 0.125, 0.3082], ["As", 0.875, 0.375, 0.3082], ["As", 0.625, 0.625, 0.3082], ["As", 0.875, 0.875, 0.3082], ["In", 0.0, 0.0, 0.2641], ["In", 0.25, 0.25, 0.2641], ["In", 0.0, 0.5, 0.2641], ["In", 0.25, 0.75, 0.2641], ["In", 0.5, 0.0, 0.2641], ["In", 0.75, 0.25, 0.2641], ["In", 0.5, 0.5, 0.2641], ["In", 0.75, 0.75, 0.2641], ["As", 0.125, 0.375, 0.2201], ["As", 0.375, 0.125, 0.2201], ["As", 0.125, 0.875, 0.2201], ["As", 0.375, 0.625, 0.2201], ["As", 0.625, 0.375, 0.2201], ["As", 0.875, 0.125, 0.2201], ["As", 0.625, 0.875, 0.2201], ["As", 0.875, 0.625, 0.2201], ["In", 0.0, 0.25, 0.1761], ["In", 0.25, 0.0, 0.1761], ["In", 0.0, 0.75, 0.1761], ["In", 0.25, 0.5, 0.1761], ["In", 0.5, 0.25, 0.1761], ["In", 0.75, 0.0, 0.1761], ["In", 0.5, 0.75, 0.1761], ["In", 0.75, 0.5, 0.1761], ["As", 0.125, 0.125, 0.1321], ["As", 0.375, 0.375, 0.1321], ["As", 0.125, 0.625, 0.1321], ["As", 0.375, 0.875, 0.1321], ["As", 0.625, 0.125, 0.1321], ["As", 0.875, 0.375, 0.1321], ["As", 0.625, 0.625, 0.1321], ["As", 0.875, 0.875, 0.1321], ["In", 0.9991, 0.0035, 0.0855], ["In", 0.2477, 0.2489, 0.0865], ["In", 0.003, 0.4978, 0.0869], ["In", 0.2452, 0.757, 0.0869], ["In", 0.4872, 0.0111, 0.0899], ["In", 0.7506, 0.2495, 0.0903], ["In", 0.4955, 0.5081, 0.0885], ["In", 0.745, 0.7543, 0.0898], ["As", 0.1195, 0.367, 0.0391], ["As", 0.3598, 0.1154, 0.0416], ["As", 0.1318, 0.8882, 0.0373], ["As", 0.3734, 0.6345, 0.042], ["As", 0.6277, 0.379, 0.0485], ["As", 0.857, 0.1214, 0.0412], ["As", 0.6075, 0.8749, 0.0488], ["As", 0.8745, 0.636, 0.0462], ["In", 0.9572, 0.2643, 0.997], ["In", 0.2651, 0.9768, 0.9814], ["In", 0.0121, 0.7449, 0.0008], ["In", 0.2385, 0.5158, 0.0002], ["In", 0.504, 0.2409, 0.01], ["In", 0.6935, 0.0163, 0.0034], ["In", 0.4745, 0.7846, 0.998], ["In", 0.7669, 0.4901, 0.0071], ["La", 0.8628, 0.5086, 0.594], ["O", 0.9252, 0.8434, 0.6268], ["Y", 0.3957, 0.5474, 0.5035], ["Y", 0.5044, 0.4143, 0.8419], ["O", 0.6057, 0.1372, 0.9753], ["La", 0.3034, 0.0046, 0.8897], ["Y", 0.7548, 0.8517, 0.6004], ["O", 0.9175, 0.3823, 0.7249], ["O", 0.7915, 0.8423, 0.4815], ["La", 0.6866, 0.2387, 0.764], ["Y", 0.2685, 0.7321, 0.7133], ["La", 0.4181, 0.055, 0.7442], ["Y", 0.9838, 0.3304, 0.7802], ["O", 0.3212, 0.5251, 0.9493], ["La", 0.5327, 0.6464, 0.6911], ["O", 0.6792, 0.696, 0.7262], ["O", 0.5717, 0.2424, 0.8213], ["O", 0.4742, 0.8103, 0.7821], ["O", 0.742, 0.9231, 0.7084], ["Y", 0.9918, 0.9894, 0.5948], ["O", 0.7046, 0.4158, 0.5681], ["O", 0.5967, 0.2178, 0.6402], ["O", 0.921, 0.9225, 0.7964], ["O", 0.4901, 0.3439, 0.9635], ["Y", 0.338, 0.3211, 0.5542], ["La", 0.5541, 0.3846, 0.6087], ["O", 0.1906, 0.3925, 0.585], ["Y", 0.7659, 0.0257, 0.5043], ["La", 0.9614, 0.7964, 0.519], ["O", 0.5628, 0.7316, 0.9505], ["O", 0.702, 0.0127, 0.6172], ["O", 0.8628, 0.9418, 0.5535], ["O", 0.8756, 0.3448, 0.6257], ["O", 0.6926, 0.766, 0.8869], ["O", 0.2681, 0.9162, 0.7424], ["O", 0.1606, 0.1484, 0.8689], ["O", 0.1568, 0.6246, 0.6789], ["O", 0.9417, 0.6034, 0.6505], ["O", 0.4437, 0.8678, 0.8658], ["La", 0.457, 0.4012, 0.7351], ["O", 0.0588, 0.9257, 0.4872], ["La", 0.2714, 0.2564, 0.8246], ["O", 0.2062, 0.6479, 0.589], ["Y", 0.0495, 0.2839, 0.6012], ["Y", 0.282, 0.7879, 0.5512], ["O", 0.6933, 0.9897, 0.8676], ["Y", 0.4107, 0.1888, 0.6592], ["Y", 0.6337, 0.8517, 0.7579], ["O", 0.9802, 0.3853, 0.5526], ["La", 0.7644, 0.1949, 0.6003], ["Y", 0.5547, 0.2336, 0.92], ["Y", 0.5532, 0.0677, 0.8343], ["O", 0.0491, 0.609, 0.4728], ["La", 0.2728, 0.4658, 0.6437], ["O", 0.8921, 0.1044, 0.4728], ["O", 0.3699, 0.4011, 0.7926], ["O", 0.4276, 0.5631, 0.8736], ["Y", 0.1404, 0.2213, 0.9255], ["O", 0.3601, 0.3339, 0.8761], ["O", 0.5977, 0.545, 0.8131], ["O", 0.6665, 0.1594, 0.4651], ["O", 0.4197, 0.9128, 0.9632], ["O", 0.7366, 0.2305, 0.9115], ["O", 0.3069, 0.1715, 0.5187], ["O", 0.9558, 0.7274, 0.8379], ["Y", 0.0174, 0.5302, 0.7102], ["La", 0.0396, 0.0516, 0.8273], ["La", 0.6447, 0.3287, 0.5105], ["O", 0.2439, 0.6683, 0.504], ["Y", 0.9994, 0.5478, 0.8415], ["Y", 0.7726, 0.4067, 0.9142], ["O", 0.0923, 0.3293, 0.6619], ["O", 0.9793, 0.6443, 0.5644], ["O", 0.2157, 0.722, 0.7768], ["O", 0.6463, 0.417, 0.7435], ["La", 0.7499, 0.558, 0.7746], ["O", 0.4166, 0.8281, 0.5926], ["O", 0.11, 0.16, 0.4735], ["O", 0.9376, 0.1369, 0.6257], ["O", 0.1618, 0.4399, 0.8332], ["Y", 0.3665, 0.9163, 0.6438], ["O", 0.3813, 0.3187, 0.6161], ["La", 0.0709, 0.8031, 0.8944], ["O", 0.9413, 0.9632, 0.8781], ["O", 0.2755, 0.1115, 0.697], ["Y", 0.1736, 0.2578, 0.7136], ["O", 0.1436, 0.4173, 0.7408], ["O", 0.7071, 0.7675, 0.8042], ["Y", 0.9598, 0.2383, 0.5105], ["La", 0.5435, 0.7068, 0.8414], ["Y", 0.5621, 0.9091, 0.9141], ["O", 0.0301, 0.1285, 0.7082], ["O", 0.1025, 0.6088, 0.9865], ["O", 0.007, 0.8759, 0.7234], ["O", 0.0593, 0.1407, 0.5577], ["O", 0.7113, 0.5482, 0.9534], ["O", 0.6704, 0.7245, 0.6376], ["Y", 0.1428, 0.98, 0.7029], ["O", 0.4831, 0.0126, 0.6809], ["O", 0.6103, 0.0339, 0.7722], ["La", 0.8835, 0.026, 0.741], ["La", 0.1233, 0.5308, 0.5401], ["O", 0.8862, 0.3528, 0.4655], ["Y", 0.0171, 0.5285, 0.9385], ["O", 0.2679, 0.4045, 0.4999], ["Y", 0.1703, 0.0368, 0.5208], ["O", 0.5999, 0.4063, 0.896], ["La", 0.5048, 0.5265, 0.9393], ["O", 0.5285, 0.4512, 0.4802], ["O", 0.1926, 0.8642, 0.6577], ["O", 0.2641, 0.1148, 0.9464], ["Y", 0.7469, 0.7287, 0.9429], ["Y", 0.2577, 0.4867, 0.8907], ["O", 0.32, 0.9433, 0.5245], ["La", 0.8335, 0.756, 0.6868], ["O", 0.4335, 0.4838, 0.559], ["O", 0.674, 0.7576, 0.5553], ["O", 0.192, 0.8976, 0.9309], ["O", 0.8802, 0.1801, 0.7861], ["O", 0.775, 0.1641, 0.7047], ["O", 0.4759, 0.5343, 0.6408], ["O", 0.4905, 0.0785, 0.8955], ["O", 0.7245, 0.9259, 0.9519], ["O", 0.0523, 0.5789, 0.7794], ["O", 0.3267, 0.3378, 0.6901], ["Y", 0.2253, 0.5284, 0.7801], ["Y", 0.3106, 0.8634, 0.8024], ["O", 0.1293, 0.2063, 0.7823], ["O", 0.9803, 0.1745, 0.9465], ["Y", 0.0181, 0.7581, 0.7763], ["O", 0.5207, 0.2504, 0.5499], ["O", 0.5822, 0.9711, 0.4996], ["O", 0.8757, 0.4444, 0.8097], ["O", 0.792, 0.1899, 0.5355], ["O", 0.1133, 0.8828, 0.564], ["O", 0.8812, 0.4029, 0.9715], ["O", 0.3698, 0.0725, 0.6097], ["O", 0.114, 0.6119, 0.8912], ["O", 0.5066, 0.2138, 0.7243], ["O", 0.1314, 0.3968, 0.9271], ["La", 0.8234, 0.0698, 0.9165], ["La", 0.5238, 0.6735, 0.5892], ["Y", 0.6037, 0.7869, 0.5004], ["O", 0.3727, 0.055, 0.8127], ["Y", 0.9183, 0.2551, 0.6808], ["Y", 0.6523, 0.0589, 0.6758], ["O", 0.6347, 0.6653, 0.4544], ["O", 0.9349, 0.7324, 0.9462], ["O", 0.8986, 0.5063, 0.8925], ["O", 0.4144, 0.7772, 0.6807], ["La", 0.4481, 0.0544, 0.5511], ["O", 0.4614, 0.7046, 0.5253], ["Y", 0.813, 0.8531, 0.8448], ["O", 0.9074, 0.6601, 0.7349], ["O", 0.1703, 0.9112, 0.8417], ["O", 0.3663, 0.5795, 0.7264], ["Y", 0.078, 0.7181, 0.6271]]}, "structure_after_r2scan": {"lattice_angstrom": [[12.219, 0.0, 0.0], [0.0, 12.219, 0.0], [0.0, 0.0, 34.695]], "sites_fractional": [["In", 0.0136, 0.0122, 0.4434], ["In", 0.2325, 0.2479, 0.4648], ["In", 0.968, 0.4837, 0.4418], ["In", 0.136, 0.7359, 0.4595], ["In", 0.5405, 0.0477, 0.4431], ["In", 0.7751, 0.2473, 0.4286], ["In", 0.5411, 0.5329, 0.429], ["In", 0.748, 0.7572, 0.4295], ["As", 0.1291, 0.3741, 0.4051], ["As", 0.3701, 0.1408, 0.4081], ["As", 0.1242, 0.8699, 0.3987], ["As", 0.3658, 0.6362, 0.4039], ["As", 0.6357, 0.3753, 0.3925], ["As", 0.8942, 0.1177, 0.3887], ["As", 0.6177, 0.8936, 0.3943], ["As", 0.8758, 0.6238, 0.3934], ["In", 0.0127, 0.2619, 0.3524], ["In", 0.2596, 0.0037, 0.356], ["In", 0.0035, 0.7526, 0.3509], ["In", 0.2546, 0.5036, 0.357], ["In", 0.4951, 0.2491, 0.3539], ["In", 0.7529, 0.0031, 0.3499], ["In", 0.4912, 0.7474, 0.3547], ["In", 0.752, 0.502, 0.3488], ["As", 0.125, 0.125, 0.3082], ["As", 0.375, 0.375, 0.3082], ["As", 0.125, 0.625, 0.3082], ["As", 0.375, 0.875, 0.3082], ["As", 0.625, 0.125, 0.3082], ["As", 0.875, 0.375, 0.3082], ["As", 0.625, 0.625, 0.3082], ["As", 0.875, 0.875, 0.3082], ["In", 0.0, 0.0, 0.2641], ["In", 0.25, 0.25, 0.2641], ["In", 0.0, 0.5, 0.2641], ["In", 0.25, 0.75, 0.2641], ["In", 0.5, 0.0, 0.2641], ["In", 0.75, 0.25, 0.2641], ["In", 0.5, 0.5, 0.2641], ["In", 0.75, 0.75, 0.2641], ["As", 0.125, 0.375, 0.2201], ["As", 0.375, 0.125, 0.2201], ["As", 0.125, 0.875, 0.2201], ["As", 0.375, 0.625, 0.2201], ["As", 0.625, 0.375, 0.2201], ["As", 0.875, 0.125, 0.2201], ["As", 0.625, 0.875, 0.2201], ["As", 0.875, 0.625, 0.2201], ["In", 0.0, 0.25, 0.1761], ["In", 0.25, 0.0, 0.1761], ["In", 0.0, 0.75, 0.1761], ["In", 0.25, 0.5, 0.1761], ["In", 0.5, 0.25, 0.1761], ["In", 0.75, 0.0, 0.1761], ["In", 0.5, 0.75, 0.1761], ["In", 0.75, 0.5, 0.1761], ["As", 0.125, 0.125, 0.1321], ["As", 0.375, 0.375, 0.1321], ["As", 0.125, 0.625, 0.1321], ["As", 0.375, 0.875, 0.1321], ["As", 0.625, 0.125, 0.1321], ["As", 0.875, 0.375, 0.1321], ["As", 0.625, 0.625, 0.1321], ["As", 0.875, 0.875, 0.1321], ["In", 0.9995, 0.0015, 0.0859], ["In", 0.2544, 0.2432, 0.0851], ["In", 0.0068, 0.4934, 0.0862], ["In", 0.2491, 0.751, 0.0868], ["In", 0.4911, 0.0077, 0.0885], ["In", 0.7505, 0.248, 0.0889], ["In", 0.5013, 0.4999, 0.0872], ["In", 0.7487, 0.7504, 0.0895], ["As", 0.1211, 0.3593, 0.0392], ["As", 0.3665, 0.1104, 0.0389], ["As", 0.1292, 0.8798, 0.0395], ["As", 0.3723, 0.6227, 0.0423], ["As", 0.6219, 0.364, 0.0444], ["As", 0.8577, 0.1151, 0.0415], ["As", 0.6065, 0.8633, 0.0493], ["As", 0.8736, 0.6271, 0.0463], ["In", 0.9589, 0.2573, 0.997], ["In", 0.2587, 0.9621, 0.9835], ["In", 0.0146, 0.7337, 0.0015], ["In", 0.24, 0.5017, 0.9977], ["In", 0.5159, 0.2175, 0.9986], ["In", 0.7008, 0.999, 0.004], ["In", 0.4728, 0.7694, 0.9983], ["In", 0.7652, 0.4802, 0.0068], ["La", 0.8328, 0.5036, 0.5996], ["O", 0.9086, 0.8278, 0.6275], ["Y", 0.3643, 0.5399, 0.5003], ["Y", 0.4987, 0.4141, 0.8366], ["O", 0.6176, 0.1051, 0.9676], ["La", 0.2952, 0.988, 0.8926], ["Y", 0.7357, 0.8342, 0.6021], ["O", 0.8988, 0.3672, 0.7271], ["O", 0.7728, 0.8372, 0.4829], ["La", 0.676, 0.2074, 0.7732], ["Y", 0.2552, 0.7121, 0.7153], ["La", 0.3994, 0.0301, 0.7448], ["Y", 0.9741, 0.3109, 0.7811], ["O", 0.3284, 0.5157, 0.9486], ["La", 0.5185, 0.6407, 0.685], ["O", 0.6575, 0.6713, 0.7262], ["O", 0.5553, 0.2131, 0.8321], ["O", 0.4615, 0.8125, 0.7891], ["O", 0.7238, 0.9041, 0.7093], ["Y", 0.9733, 0.9755, 0.5967], ["O", 0.6639, 0.4468, 0.5679], ["O", 0.581, 0.1982, 0.6419], ["O", 0.9246, 0.9089, 0.7971], ["O", 0.5086, 0.3245, 0.9537], ["Y", 0.3127, 0.3173, 0.5544], ["La", 0.5361, 0.3593, 0.6096], ["O", 0.1676, 0.3825, 0.5868], ["Y", 0.7485, 0.019, 0.506], ["La", 0.9275, 0.779, 0.5221], ["O", 0.5627, 0.7249, 0.9506], ["O", 0.6848, 0.9928, 0.6216], ["O", 0.8392, 0.9347, 0.5568], ["O", 0.8414, 0.3282, 0.6275], ["O", 0.7006, 0.7475, 0.8866], ["O", 0.2372, 0.8998, 0.7467], ["O", 0.1621, 0.1372, 0.8704], ["O", 0.1426, 0.6025, 0.6807], ["O", 0.9247, 0.5879, 0.6541], ["O", 0.4514, 0.8658, 0.8714], ["La", 0.45, 0.3811, 0.7312], ["O", 0.0614, 0.8849, 0.4864], ["La", 0.2746, 0.2363, 0.8247], ["O", 0.1726, 0.636, 0.5898], ["Y", 0.0254, 0.273, 0.6025], ["Y", 0.267, 0.7708, 0.5558], ["O", 0.684, 0.977, 0.8717], ["Y", 0.3917, 0.1642, 0.6595], ["Y", 0.6124, 0.8321, 0.7568], ["O", 0.9577, 0.3721, 0.5542], ["La", 0.7471, 0.1675, 0.6022], ["Y", 0.5568, 0.228, 0.9032], ["Y", 0.532, 0.0272, 0.8363], ["O", 0.0094, 0.6206, 0.4789], ["La", 0.2564, 0.4488, 0.6463], ["O", 0.8937, 0.0714, 0.4808], ["O", 0.3649, 0.3846, 0.7892], ["O", 0.4217, 0.5559, 0.8713], ["Y", 0.1396, 0.2137, 0.9261], ["O", 0.3616, 0.3293, 0.8744], ["O", 0.5904, 0.5502, 0.8122], ["O", 0.6612, 0.1575, 0.4639], ["O", 0.416, 0.9033, 0.9671], ["O", 0.7394, 0.223, 0.9053], ["O", 0.2893, 0.1618, 0.5197], ["O", 0.948, 0.7114, 0.8378], ["Y", 0.0027, 0.5116, 0.7131], ["La", 0.0378, 0.0406, 0.8284], ["La", 0.6307, 0.3352, 0.5114], ["O", 0.2171, 0.6633, 0.506], ["Y", 0.9965, 0.5332, 0.8419], ["Y", 0.7718, 0.3957, 0.9133], ["O", 0.0691, 0.3113, 0.6634], ["O", 0.9421, 0.631, 0.5656], ["O", 0.2124, 0.6973, 0.7779], ["O", 0.6289, 0.381, 0.7569], ["La", 0.7414, 0.5333, 0.7749], ["O", 0.3982, 0.7732, 0.601], ["O", 0.0992, 0.1406, 0.4747], ["O", 0.9196, 0.1231, 0.6277], ["O", 0.1577, 0.4283, 0.8339], ["Y", 0.3563, 0.8916, 0.6456], ["O", 0.3624, 0.2947, 0.6146], ["La", 0.0633, 0.7894, 0.8959], ["O", 0.9346, 0.9513, 0.8795], ["O", 0.2558, 0.0861, 0.6955], ["Y", 0.1566, 0.2359, 0.714], ["O", 0.1255, 0.3928, 0.7422], ["O", 0.6983, 0.7731, 0.8037], ["Y", 0.9436, 0.2237, 0.5115], ["La", 0.544, 0.7056, 0.845], ["Y", 0.5601, 0.9132, 0.9206], ["O", 0.0125, 0.1096, 0.7099], ["O", 0.106, 0.5994, 0.9875], ["O", 0.9862, 0.8511, 0.7212], ["O", 0.042, 0.1298, 0.5591], ["O", 0.7093, 0.5367, 0.9534], ["O", 0.6673, 0.6894, 0.6348], ["Y", 0.1244, 0.9581, 0.7036], ["O", 0.468, 0.9965, 0.6811], ["O", 0.5937, 0.0175, 0.7728], ["La", 0.8689, 0.0064, 0.7426], ["La", 0.0933, 0.5215, 0.5431], ["O", 0.8741, 0.3481, 0.4661], ["Y", 0.0162, 0.5187, 0.9397], ["O", 0.2391, 0.3954, 0.4999], ["Y", 0.1542, 0.0183, 0.5239], ["O", 0.6061, 0.4079, 0.8881], ["La", 0.509, 0.5147, 0.9344], ["O", 0.5073, 0.449, 0.4799], ["O", 0.1837, 0.8371, 0.661], ["O", 0.2515, 0.1006, 0.9494], ["Y", 0.7476, 0.7175, 0.9433], ["Y", 0.2563, 0.4778, 0.89], ["O", 0.3063, 0.9285, 0.5295], ["La", 0.819, 0.7373, 0.6891], ["O", 0.401, 0.4778, 0.5568], ["O", 0.6533, 0.7551, 0.5539], ["O", 0.1863, 0.8775, 0.935], ["O", 0.8717, 0.16, 0.7886], ["O", 0.7598, 0.1476, 0.7091], ["O", 0.4585, 0.507, 0.6412], ["O", 0.4754, 0.0684, 0.897], ["O", 0.7347, 0.9054, 0.9543], ["O", 0.044, 0.5629, 0.7783], ["O", 0.3075, 0.3136, 0.6894], ["Y", 0.2159, 0.5056, 0.7794], ["Y", 0.2908, 0.8442, 0.804], ["O", 0.1229, 0.1874, 0.7845], ["O", 0.9781, 0.17, 0.9464], ["Y", 0.0038, 0.7409, 0.7765], ["O", 0.509, 0.2487, 0.5491], ["O", 0.5628, 0.9701, 0.499], ["O", 0.8718, 0.4271, 0.8111], ["O", 0.7729, 0.1858, 0.5366], ["O", 0.0994, 0.8787, 0.567], ["O", 0.8817, 0.395, 0.9725], ["O", 0.3631, 0.0432, 0.61], ["O", 0.1102, 0.5994, 0.8917], ["O", 0.4828, 0.1914, 0.7246], ["O", 0.1376, 0.3903, 0.9314], ["La", 0.8187, 0.061, 0.9174], ["La", 0.5194, 0.6338, 0.582], ["Y", 0.5806, 0.7835, 0.4996], ["O", 0.3547, 0.0367, 0.8137], ["Y", 0.8969, 0.2404, 0.683], ["Y", 0.6351, 0.0461, 0.6803], ["O", 0.6255, 0.6615, 0.4556], ["O", 0.9354, 0.7136, 0.9476], ["O", 0.9036, 0.4862, 0.8932], ["O", 0.407, 0.7807, 0.6931], ["La", 0.4311, 0.0547, 0.5496], ["O", 0.4413, 0.6926, 0.5231], ["Y", 0.8092, 0.8437, 0.8455], ["O", 0.8885, 0.6406, 0.7381], ["O", 0.1635, 0.8933, 0.8462], ["O", 0.3549, 0.5591, 0.721], ["Y", 0.0611, 0.7033, 0.6323]]}, "definitions": "The barrier for holes is the channel's valence edge less the insulator's, and that for electrons is the insulator's conduction edge less the channel's. By our own rule, the glass's valence edge passes over one filled level for every 20 anions, which in oxides usually puts it 0.2 to 0.7 eV under the highest, and with nitrogen can put it further. Its conduction edge passes over up to as many empty levels that are spread over fewer than ten atoms.", "run_times": ["r²SCAN and HSE06 on the channel's crystal in our DFT code (8 atoms): 52 s on 16 vCPUs (AMD EPYC).", "melt, quench and vibrations of the glass with PET-MAD, 6 runs (95 atoms): 1,734 to 2,114 s each on 4 vCPUs (AMD EPYC).", "r²SCAN relaxation of the glass in our DFT code, 6 runs (95 atoms): 116 to 530 s each on 16 vCPUs (AMD EPYC, Intel Xeon).", "levels of the glass in our DFT code, once with HSE06 and twice with dielectric-dependent PBE0, 6 runs (95 atoms): 254 to 1,457 s each on 16 vCPUs (AMD EPYC, Intel Xeon).", "melt and quench of the insulator on the channel with PET-MAD, 10 runs (245 atoms): 675 to 1,575 s each on 16 vCPUs (AMD EPYC, Intel Xeon).", "r²SCAN relaxation of the stack in our DFT code, 10 runs (245 atoms): 369 to 1,183 s each on 16 vCPUs (AMD EPYC, Intel Xeon)."]}